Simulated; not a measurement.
{"molecule": "AsCl2(NHMe)", "what": "The cross section and rate for the ionisation of dichloro(methylamino)arsine by electrons, with its polarisability, in the gas", "formula": "CH4AsCl2N", "ligands": {"NHMe": "methylamido"}, "about": "Each species is calculated as one molecule in vacuum, in its lowest form found. Molecules are chosen to fill series, and some have never been made.", "series": ["The ions of MCl2(NHMe), in the gas", "The ions of As(NHMe)X2, in the gas", "The ions of AsCl2X, in the gas", "The ions of AsCl₃₋ₙ(NHMe)ₙ, in the gas"], "method": {"structure": "The lowest form found of the neutral, a singlet, from starts that the learned potential OrbMol-v2 proposed. It was relaxed in ωB97X-D3(BJ), in PySCF.", "cross_section": "The binary-encounter-Bethe (BEB) model of Kim and Rudd (Phys. Rev. A 50, 3954), a formula with no fitted constant, on the binding and kinetic energies of Hartree–Fock orbitals from PySCF 2.15.1. Those are in def2-TZVP. The level with the largest share (88%) of the orbital that ωB97X-D3(BJ)'s ion lacks is moved to ωB97M-V's vertical ionisation energy, as is any that lies above that, and the others keep Hartree–Fock's energies, which are often too deep. The rates depend strongly on those levels, so they're rougher than the peak. It's the total over all the ions that a collision gives, but leaves out excitation followed by autoionisation. Orbitals of like energies are listed together. Atoms beyond Ne have that basis uncontracted, and SBKJC core potentials, after Huo and Kim (Chem. Phys. Lett. 319, 576). Ionisation from those cores is left out.", "on_G₀W₀'s_levels": "The same sum, on ωB97X-D3(BJ)'s orbitals in that basis, with their binding energies from PySCF's G₀W₀ (density-fitted, by analytic continuation), and with no level moved. Each estimates a band of the photoelectron spectrum, without spin–orbit coupling, though beyond about 20 eV a real band often breaks up into satellites. Levels that DFT puts deeper than 40 eV only keep DFT's energies, and are marked so. A level's make-up is Löwdin's, in the free atoms' orbitals.", "dipole_and_polarisability": "ωB97M-V without its VV10 term, in PySCF, with all electrons in x2c-TZVPPall and diffuse functions. The polarisability is the electronic part alone, from the dipole in small static fields."}, "checks_against_measurements": ["On 13 measured peak cross sections of main-group molecules (etchants, CO2 and halides of Si, Ga, Ge and Sn), BEB on Hartree–Fock's levels is off by a mean of 1.54 Å² (20.6%), and it misses the limits that were set beforehand (20% in values, 50% in their differences, and 85% of those with the right sign). Its mean signed error is -9.8%, and its largest is 3.71 Å². Its differences between related molecules are 38% off, and 10 of the 11 that are clearly not zero have the right sign. On those 13, BEB on G₀W₀'s levels is off by 22.7%, and misses the limits too. On 7 more (alcohols, oxides of nitrogen and C2H2), which are too few to judge, the two are off by 12.5% and 20.6%, or 16.1% and 19.5% with a rough value for SiMe4.", "The rates, and the cross sections away from the peak, aren't checked.", "On 240 measured photoelectron bands up to 20 eV, of 50 small closed-shell molecules with no metal (matched in order), G₀W₀ is off by a mean of 0.24 eV (1.6%) and at most 1.0 eV, which passes the limit of 3% that was set beforehand. On 58 measured first bands of closed shells, many with heavy atoms, G₀W₀ is off by a mean of 0.15 eV (1.3%) and at most 0.5 eV, which passes the limit of 3% that was set beforehand. Radicals' aren't checked.", "On 16 measured polarisabilities (of hydrides, halides, three metallocenes and OsO4), ωB97M-V is off by a mean of 0.31 Å³ (3.6%), which passes the limit of 6% that was set beforehand, as do its trends. It had no case like this one, so this counts as unchecked."], "vertical_ionisation_energy_eV": {"ωB97M-V": 9.79, "PBE0-D3(BJ)": 9.61, "r²SCAN-D4": 9.45, "B2GP-PLYP-D3(BJ)": 9.8, "CCSD(T)": 9.88}, "Hartree–Fock_orbitals_[binding_eV,kinetic_eV,electrons]": [[10.7, 23.8, 2], [11.2, 39.5, 2, "moved to the ionisation energy"], [12.0, 24.9, 2], [12.5, 24.1, 2], [12.8, 24.6, 2], [13.6, 22.0, 2], [14.5, 26.7, 2], [14.8, 23.7, 2], [16.4, 31.6, 2], [16.8, 26.5, 2], [18.1, 31.5, 2], [21.4, 23.1, 2], [25.4, 35.1, 2], [29.2, 14.8, 2], [30.1, 16.4, 2], [33.0, 42.8, 2], [306.5, 435.9, 2], [424.0, 601.9, 2]], "BEB_cross_section_Å²": {"10 eV": 0.0247, "12 eV": 0.443, "15 eV": 2.02, "20 eV": 5.39, "30 eV": 10.1, "50 eV": 13.9, "70 eV": 14.6, "100 eV": 14.1, "200 eV": 11.0, "500 eV": 6.32, "1000 eV": 3.8}, "its_peak": {"eV": 71, "Å²": 14.6}, "BEB_rate_coefficient_for_Maxwellian_electrons_m³_per_s": {"kT = 2 eV": {"value": 3.1e-16, "with_the_methods'_highest_and_lowest_ionisation_energies": [3.1e-16, 3.4e-16]}, "kT = 3 eV": {"value": 2.8e-15, "with_the_methods'_highest_and_lowest_ionisation_energies": [2.7e-15, 2.9e-15]}, "kT = 5 eV": {"value": 1.9e-14, "with_the_methods'_highest_and_lowest_ionisation_energies": [1.9e-14, 1.9e-14]}, "kT = 10 eV": {"value": 1e-13, "with_the_methods'_highest_and_lowest_ionisation_energies": [1e-13, 1e-13]}}, "on_G₀W₀'s_levels": {"G₀W₀_levels_[binding_eV,kinetic_eV,electrons,make-up]": [[10.1, 39.4, 2, "63% N 2p"], [10.4, 26.4, 2, "47% Cl 3p, 24% As 4p"], [11.2, 25.1, 2, "98% Cl 3p"], [11.7, 24.2, 2, "94% Cl 3p"], [12.0, 24.8, 2, "91% Cl 3p"], [12.8, 22.6, 2, "60% Cl 3p"], [13.7, 27.9, 2, "29% Cl 3p, 23% C 2p"], [13.9, 22.6, 2, "57% Cl 3p"], [15.2, 30.6, 2, "32% C 2p, 27% N 2p"], [15.6, 27.9, 2, "37% C 2p, 20% N 2p"], [16.7, 32.1, 2, "34% N 2p, 26% C 2p"], [19.5, 24.4, 2, "30% As 4s, 21% N 2p"], [22.6, 34.9, 2, "32% C 2s, 27% H 1s"], [24.7, 14.9, 2, "90% Cl 3s"], [25.7, 18.4, 2, "67% Cl 3s"], [28.3, 41.2, 2, "45% N 2s"], [280.5, 435.5, 2, "99% C 1s", "DFT's"], [392.8, 601.4, 2, "100% N 1s", "DFT's"]], "BEB_cross_section_Å²": {"12 eV": 0.559, "15 eV": 2.6, "20 eV": 6.42, "30 eV": 11.6, "50 eV": 15.6, "70 eV": 16.3, "100 eV": 15.5, "200 eV": 12.0, "500 eV": 6.86, "1000 eV": 4.11}, "its_peak": {"eV": 68, "Å²": 16.3}, "BEB_rate_coefficient_for_Maxwellian_electrons_m³_per_s": {"kT = 2 eV": 3.9e-16, "kT = 3 eV": 3.4e-15, "kT = 5 eV": 2.3e-14, "kT = 10 eV": 1.2e-13}, "agreement": "Its first level, at 10.07 eV, is 3% above ωB97M-V's vertical ionisation energy. Its peak is 11% above that on Hartree–Fock's levels, and its rate at kT = 3 eV is 23% above theirs."}, "in_ωB97M-V": {"dipole_moment_D": 2.88, "mean_polarisability_Å³": 12.1}, "atoms_in_ωB97X-D3(BJ)_Å": "As 0.000 0.000 0.000; Cl 0.439 2.120 0.156; Cl 1.538 -0.669 1.420; C -1.494 0.465 2.409; N -1.474 -0.013 1.030; H -2.530 0.564 2.740; H -1.029 1.449 2.449; H -0.958 -0.201 3.092; H -2.007 -0.860 0.885", "run_times": ["ωB97X-D3(BJ) relaxations of a neutral species, with its vibrations, and its single points in four functionals and with spin–orbit coupling, and its ions at that structure, its Hartree–Fock orbitals and its dipole in small fields, in PySCF (9 atoms): 539 s on 4 vCPUs (AMD EPYC).", "ωB97X-D3(BJ) single points of a neutral and its cation, with the neutral's Hartree–Fock orbitals and G0W0 levels, in PySCF (9 atoms): 84 s on 4 vCPUs (Intel Xeon)."]}